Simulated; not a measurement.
{"formula": "FeNiPd", "space_group": "I4mm", "property": "magnetic ground state among collinear orders", "method": {"name": "r²SCAN", "program": "dft", "known_error": "On metals of V to Ni other than oxides and halides in our tests, it told rightly whether a magnet has a net moment or is an antiferromagnet in 82 of 96, made strong magnets' net moments 14% too large on average, and gave moments to 13 of 22 that have no magnetic order. Its competing phases and elements may have used any of our builds. Put on one zero, their energies agreed within 0.13 meV per atom in nine of ten, but about one magnetic run in fifty ended in another state."}, "notes": ["The moments are spins alone, and a site's is that within a sphere whose radius is about 0.4 of its atom's shortest bond.", "Moments that are too large can reverse the polarisation's sign, as they do in iron.", "r²SCAN puts the magnetic metals Cr, Fe and Co too low in energy beside many of their compounds, so one that has been made can seem unstable, most of all where that element is among its competing phases.", "In our tests r²SCAN made most magnetic metals' net moments too large, a few by over half. A weak moment can be several times too large, and even a large one may not be real."], "caution": "Some of these results are doubtful; see the notes after them.", "values": {"magnetic_order": "ferromagnetic", "kind_of_order_is_decided_in_this_method": true, "net_moment_μB_per_formula_unit": 4.12, "magnetisation_T": 1.27, "site_moments_μB": {"Fe": 3.16, "Ni": 0.85, "Pd": 0.29}, "spin_polarisation_at_fermi_level_percent": -57, "list_of_orders": [{"order": "parallel spins", "energy_meV_per_magnetic_atom": 0}, {"order": "spins opposed in none of the Fe–Fe pairs at 2.66 Å and half at 5.68 Å", "energy_meV_per_magnetic_atom": 19.6}, {"order": "spins opposed in none of the Fe–Fe pairs at 2.66 Å and all at 5.68 Å", "energy_meV_per_magnetic_atom": 36}, {"order": "spins opposed in half of the Fe–Fe pairs at 2.66 Å and 1/4 at 5.68 Å", "energy_meV_per_magnetic_atom": 123}, {"order": "spins opposed in all of the Fe–Fe pairs at 2.66 Å and half at 5.68 Å", "energy_meV_per_magnetic_atom": 153}]}, "structure": {"cell": {"a": 2.657, "c": 10.713}, "sites": [["Fe", "2a", 0, 0, 0], ["Ni", "2a", 0, 0, 0.3495], ["Pd", "2a", 0, 0, 0.6755]], "relaxed_in": "r²SCAN", "starting_structure": "a calculated one from the Alexandria database"}, "ground_state": {"method": "r²SCAN", "program": "dft", "energy_above_hull_meV_per_atom": 70}, "notes_on_the_results": {"notes": ["By their coarse meshes of k-points, the list's energies can be several meV off.", "The polarisation is averaged over about 0.1 eV, and is negative since it favours the minority spin.", "This is the lowest state found from nine collinear starts. The list's distances and energies, per Fe or Ni atom, are from rougher runs with fewer k-points, on the structure relaxed from parallel spins. With the two compared states relaxed and with the full k-points, the best other state of short period (spins opposed in none of the pairs at 2.66 Å and all at 5.68 Å) lies 35 meV per Fe or Ni atom higher. An order that turns over less often, as with two layers up and two down, or unevenly, as with one spin in four, lies closer to parallel spins, at +19.6 meV per Fe or Ni atom in the rougher runs, but isn't counted as the best other state. The list leaves out further states, from +126 up."]}}